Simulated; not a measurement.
{"material": "amorphous SiO₂/largely crystalline HfO₂ with an oxide layer of Ce", "family": "dipole layers between amorphous silica and largely crystalline hafnia", "design": {"dopant": "Ce", "codopant": null, "share": 50}, "added_cations_1e14_per_cm2": {"Ce": 7.26}, "method": "Learned potentials made this structure. NEP89 quenched the two films, and PET-MAD relaxed them, and then, with every mass set to 25 u, melted the middle of the stack at 5000 K, held it at 3200 K for 4.5 ps, cooled it to 1400 K in 9 ps and then to 100 K, and relaxed it. r²SCAN at 500 eV (PAW, Γ point, dipole correction) then relaxed it for up to 12 steps, towards 0.12 eV/Å. Atoms tagged 0 stayed where the potentials put them, and those tagged 2 moved as one body. The undoped stacks' and crystalline oxides' values were calculated beforehand in the DFT code, with the same PAW files. A threshold shift is the vacuum step of a blank, which is the same stack with a layer of HfO₂, less this stack's.", "check_against_measurements": "This method missed its check: for six elements, differences between mean shifts were 0.32 V off, where 0.25 was allowed and predicting no change gives 0.44. That supports a large change's direction, and not its size. The other quantities are unchecked. No measured shift was compared for Ce.", "limits": "There is no silicon channel, gate metal or fixed charge, and the layer was put at the interface by hand. The potentials have no explicit long-range electrostatics. PET-MAD's energies favour large dipoles more than r²SCAN's do, so it probably exaggerates differences between layers. The slab's free faces can set its gap. The melt's height is fixed by an assumed volume for each oxide, which the added thickness mostly repeats.", "note": "This is one small glass. Its step scatters from glass to glass by 0.6 to 1.2 V, depending on the layer, so only the mean of many is a prediction. A state's shares are as the DFT code divides it among the atoms, and another division would give other shares.", "zero_of_the_shifts": "The blank only adds HfO₂ to HfO₂, which should shift nothing, yet its vacuum step lies 0.26 ± 0.05 V from that of the stack with no layer, for an unknown cause. So the zero of these shifts is unsure by about that much, and those from the blank were mostly more negative than the measured ones.", "threshold_shift_of_all_cells_V": {"mean": -0.481, "standard_error": 0.057, "cells": 124, "mean_from_the_stack_with_no_layer": -0.22}, "r2SCAN": {"vacuum_step_hafnia_less_silica_eV": -0.193, "slab_gap_eV": 0.771, "highest_filled_state_shares": {"O": 0.96, "Si": 0.0, "Hf": 0.04, "Ce": 0.0}, "lowest_empty_state_shares": {"O": 0.04, "Si": 0.0, "Hf": 0.0, "Ce": 0.96}, "threshold_shift_V": -1.399, "largest_force_left_eV_per_angstrom": 0.099, "dopants": {"Ce": {"effective_coordination_number": 5.13, "oxygen_bond_angstrom": 2.241, "share_of_its_oxygens_on_Si": 0.33, "share_of_its_oxygens_on_Hf": 0.57}}, "Si_O_Si_bridges": 43, "oxygens_on_one_Si": 10, "O_O_bonds": 0}, "structure_from_the_learned_potentials": {"cell_angstrom": [10.5, 10.5, 30.0], "elements": "O O O Si O O Si O O Si Si Si O O Si Si O Si O Si O Si Si Si O O Si O Si O O O Si Si O O Si O O Si O O Si O O O O O O O O O O Si O Si Si O O Si O O O O O O O O Si O O O O O O O Hf Hf Hf Hf Hf Hf O Hf O Hf O O O O Hf O Hf O O O Hf O O Hf O O O O O O Hf Hf O O O O Hf Hf O O O O O O O O O O Hf O O O O O Hf Hf Hf Hf O Hf O Hf O O O O O Hf Ce Ce O Ce O Ce O Ce O O O O O O Ce Ce O O O O O Ce O O", "tags": "100100001000001110111101111100100010100001000010111100110001100001110101211222212111111212221122221122111111212121212111212221212211222212121221111111111111111111111111", "positions_angstrom": [[0.101, 8.805, 13.536], [1.394, 6.51, 7.67], [8.62, 4.161, 5.412], [0.958, 5.142, 12.421], [8.257, 10.079, 8.952], [5.277, 7.773, 5.884], [3.845, 8.242, 6.452], [9.301, 0.424, 6.851], [5.114, 8.389, 10.315], [4.896, 7.31, 9.163], [1.675, 0.043, 9.038], [8.517, 4.153, 8.54], [9.757, 8.275, 7.584], [2.667, 0.768, 8.001], [8.486, 10.088, 10.6], [7.052, 2.359, 11.411], [8.034, 7.25, 16.567], [6.628, 7.547, 6.738], [4.242, 6.02, 9.854], [3.499, 0.955, 11.162], [7.819, 0.926, 11.31], [7.164, 7.761, 12.464], [4.367, 3.67, 6.455], [4.536, 8.836, 11.756], [4.639, 10.451, 11.674], [9.916, 5.513, 11.954], [8.424, 5.107, 11.452], [1.438, 6.327, 13.418], [2.022, 5.938, 6.287], [6.277, 7.185, 8.305], [8.004, 3.593, 11.891], [3.202, 4.806, 6.321], [3.911, 0.792, 6.99], [8.727, 9.536, 7.502], [6.445, 2.621, 9.907], [3.847, 7.892, 8.056], [7.56, 6.604, 15.124], [3.892, 2.138, 6.032], [4.679, 3.568, 8.044], [0.535, 7.675, 8.39], [0.061, 2.708, 6.581], [1.216, 4.66, 18.272], [7.195, 4.681, 6.083], [7.486, 8.92, 6.67], [1.434, 8.998, 8.634], [0.747, 5.16, 5.57], [8.408, 5.284, 14.753], [3.81, 9.864, 6.21], [0.129, 7.283, 9.904], [5.959, 6.413, 15.393], [7.807, 8.813, 11.412], [3.972, 1.934, 10.007], [7.202, 4.192, 7.621], [10.064, 4.243, 6.232], [7.33, 6.243, 11.886], [3.655, 5.462, 11.259], [5.148, 2.332, 8.973], [7.341, 6.294, 6.022], [0.371, 0.977, 8.837], [4.462, 3.086, 12.705], [2.2, 0.152, 10.585], [2.702, 7.331, 5.698], [9.688, 4.899, 7.683], [8.979, 2.593, 8.657], [5.714, 4.137, 5.605], [2.023, 5.333, 11.154], [4.387, 4.037, 11.417], [8.355, 5.027, 9.851], [9.943, 1.676, 7.705], [4.11, 6.225, 12.602], [5.21, 1.019, 7.986], [3.262, 1.927, 12.46], [10.011, 0.851, 24.588], [6.482, 9.854, 20.876], [10.057, 9.717, 20.916], [1.262, 3.244, 22.572], [3.014, 4.661, 23.053], [1.261, 1.998, 24.159], [8.267, 7.243, 24.163], [2.297, 6.459, 17.988], [6.514, 4.662, 23.052], [0.782, 2.737, 17.581], [8.873, 1.933, 14.176], [8.246, 8.921, 20.426], [1.022, 0.582, 14.647], [5.773, 0.291, 19.181], [8.05, 10.065, 18.769], [8.273, 8.492, 22.58], [7.136, 7.286, 19.663], [1.263, 5.772, 22.772], [10.014, 9.907, 23.066], [1.265, 8.493, 22.579], [8.817, 3.448, 15.405], [1.24, 0.704, 17.687], [10.017, 8.539, 24.542], [3.013, 8.541, 24.536], [8.263, 1.996, 24.158], [3.011, 3.294, 24.528], [4.224, 1.523, 20.003], [8.256, 5.675, 20.33], [10.012, 3.292, 24.533], [4.762, 0.523, 22.769], [7.344, 10.145, 15.364], [9.594, 7.298, 20.27], [1.715, 6.389, 20.042], [3.255, 4.325, 20.873], [2.537, 0.614, 19.323], [5.029, 3.377, 20.433], [4.765, 5.776, 22.764], [6.039, 8.951, 17.518], [6.51, 3.292, 24.523], [9.176, 2.594, 17.392], [3.011, 9.909, 23.062], [8.062, 9.228, 16.957], [3.018, 6.098, 24.581], [4.281, 1.492, 15.165], [8.265, 0.519, 22.773], [9.947, 4.638, 20.913], [6.09, 1.35, 17.441], [6.517, 4.707, 20.956], [3.012, 0.853, 24.584], [1.444, 8.419, 18.441], [1.26, 0.521, 22.774], [4.76, 3.249, 22.569], [6.512, 9.91, 23.061], [5.341, 4.01, 18.463], [6.514, 6.099, 24.58], [5.666, 8.319, 12.82], [8.268, 3.244, 22.571], [8.265, 5.772, 22.769], [0.993, 8.245, 20.449], [1.334, 4.346, 20.316], [4.761, 1.999, 24.153], [4.766, 7.245, 24.159], [10.013, 6.097, 24.585], [10.014, 4.659, 23.057], [1.439, 2.433, 19.563], [1.264, 7.244, 24.164], [3.553, 8.867, 15.244], [6.516, 8.541, 24.533], [7.959, 4.851, 18.594], [4.764, 8.498, 22.577], [6.51, 0.852, 24.582], [7.329, 2.969, 18.173], [1.499, 9.38, 16.355], [5.103, 10.291, 15.925], [3.01, 8.478, 12.1], [5.861, 6.596, 17.898], [6.914, 3.497, 16.209], [1.894, 2.427, 14.449], [6.676, 2.08, 19.863], [9.338, 10.412, 14.035], [7.882, 7.726, 13.926], [3.928, 10.369, 18.08], [2.613, 2.824, 16.66], [0.983, 3.635, 12.942], [3.983, 3.842, 14.056], [4.096, 7.024, 18.694], [3.445, 6.712, 14.575], [0.84, 8.252, 11.704], [3.705, 5.528, 16.584], [2.472, 9.743, 20.719], [0.322, 3.467, 15.677], [9.852, 9.569, 16.115], [10.004, 10.015, 11.131], [4.648, 3.441, 16.322], [1.753, 7.211, 16.174], [5.891, 2.326, 12.567]]}, "structure_after_r2SCAN": {"cell_angstrom": [10.5, 10.5, 30.0], "elements": "O O O Si O O Si O O Si Si Si O O Si Si O Si O Si O Si Si Si O O Si O Si O O O Si Si O O Si O O Si O O Si O O O O O O O O O O Si O Si Si O O Si O O O O O O O O Si O O O O O O O Hf Hf Hf Hf Hf Hf O Hf O Hf O O O O Hf O Hf O O O Hf O O Hf O O O O O O Hf Hf O O O O Hf Hf O O O O O O O O O O Hf O O O O O Hf Hf Hf Hf O Hf O Hf O O O O O Hf Ce Ce O Ce O Ce O Ce O O O O O O Ce Ce O O O O O Ce O O", "tags": "100100001000001110111101111100100010100001000010111100110001100001110101211222212111111212221122221122111111212121212111212221212211222212121221111111111111111111111111", "positions_angstrom": [[-0.0, 8.644, 13.49], [1.394, 6.51, 7.67], [8.62, 4.161, 5.412], [0.954, 5.054, 12.332], [8.257, 10.079, 8.952], [5.277, 7.773, 5.884], [3.845, 8.242, 6.452], [9.301, 0.424, 6.851], [5.087, 8.361, 10.338], [4.896, 7.31, 9.163], [1.675, 0.043, 9.038], [8.517, 4.153, 8.54], [9.757, 8.275, 7.584], [2.667, 0.768, 8.001], [8.474, 10.062, 10.598], [7.042, 2.328, 11.404], [7.952, 7.101, 16.532], [6.628, 7.547, 6.738], [4.245, 5.989, 9.796], [3.504, 0.922, 11.142], [7.796, 0.888, 11.312], [7.132, 7.712, 12.46], [4.367, 3.67, 6.455], [4.506, 8.802, 11.781], [4.633, 10.418, 11.673], [9.906, 5.461, 11.922], [8.405, 5.074, 11.442], [1.444, 6.199, 13.363], [2.022, 5.938, 6.287], [6.277, 7.185, 8.305], [7.998, 3.559, 11.878], [3.202, 4.806, 6.321], [3.911, 0.792, 6.99], [8.727, 9.536, 7.502], [6.45, 2.606, 9.9], [3.847, 7.892, 8.056], [7.478, 6.488, 15.079], [3.892, 2.138, 6.032], [4.679, 3.568, 8.044], [0.535, 7.675, 8.39], [0.061, 2.708, 6.581], [1.068, 4.556, 18.153], [7.195, 4.681, 6.083], [7.486, 8.92, 6.67], [1.434, 8.998, 8.634], [0.747, 5.16, 5.57], [8.302, 5.166, 14.662], [3.81, 9.864, 6.21], [0.12, 7.256, 9.889], [5.87, 6.322, 15.322], [7.801, 8.797, 11.451], [3.976, 1.908, 9.996], [7.202, 4.192, 7.621], [10.064, 4.243, 6.232], [7.306, 6.211, 11.861], [3.643, 5.425, 11.192], [5.148, 2.332, 8.973], [7.341, 6.294, 6.022], [0.371, 0.977, 8.837], [4.43, 3.057, 12.668], [2.2, 0.129, 10.579], [2.702, 7.331, 5.698], [9.688, 4.899, 7.683], [8.979, 2.593, 8.657], [5.714, 4.137, 5.605], [2.012, 5.282, 11.066], [4.371, 4.0, 11.375], [8.33, 5.023, 9.844], [9.943, 1.676, 7.705], [4.09, 6.215, 12.512], [5.21, 1.019, 7.986], [3.242, 1.897, 12.425], [9.85, 0.763, 24.457], [6.325, 9.76, 20.739], [9.915, 9.632, 20.772], [1.101, 3.156, 22.441], [2.853, 4.574, 22.922], [1.101, 1.911, 24.029], [8.106, 7.156, 24.032], [2.144, 6.358, 17.895], [6.353, 4.575, 22.922], [0.626, 2.645, 17.471], [8.672, 1.796, 14.094], [8.108, 8.837, 20.321], [0.84, 0.448, 14.515], [5.613, 0.226, 19.111], [7.922, 9.98, 18.646], [8.112, 8.405, 22.449], [7.006, 7.204, 19.525], [1.102, 5.684, 22.642], [9.853, 9.82, 22.935], [1.104, 8.406, 22.449], [8.669, 3.315, 15.308], [1.11, 0.614, 17.514], [9.856, 8.452, 24.411], [2.852, 8.454, 24.405], [8.102, 1.909, 24.027], [2.85, 3.206, 24.397], [4.048, 1.441, 19.866], [8.113, 5.582, 20.245], [9.851, 3.205, 24.402], [4.601, 0.436, 22.638], [7.222, 10.038, 15.295], [9.442, 7.208, 20.169], [1.551, 6.287, 19.921], [3.101, 4.237, 20.727], [2.377, 0.514, 19.194], [4.858, 3.286, 20.342], [4.604, 5.688, 22.634], [5.907, 8.804, 17.388], [6.35, 3.205, 24.393], [9.028, 2.523, 17.29], [2.85, 9.822, 22.931], [7.926, 9.092, 16.88], [2.857, 6.011, 24.45], [4.03, 1.355, 15.09], [8.104, 0.432, 22.643], [9.786, 4.543, 20.776], [5.941, 1.262, 17.331], [6.342, 4.63, 20.812], [2.852, 0.766, 24.453], [1.302, 8.324, 18.322], [1.1, 0.434, 22.644], [4.599, 3.162, 22.438], [6.352, 9.823, 22.93], [5.189, 3.9, 18.35], [6.354, 6.012, 24.449], [5.647, 8.291, 12.832], [8.108, 3.156, 22.441], [8.104, 5.685, 22.638], [0.84, 8.147, 20.348], [1.177, 4.235, 20.209], [4.6, 1.911, 24.023], [4.605, 7.158, 24.028], [9.853, 6.01, 24.454], [9.854, 4.571, 22.926], [1.282, 2.323, 19.435], [1.104, 7.157, 24.033], [3.434, 8.753, 15.18], [6.355, 8.454, 24.402], [7.78, 4.769, 18.5], [4.603, 8.41, 22.446], [6.35, 0.765, 24.451], [7.18, 2.885, 18.085], [1.36, 9.258, 16.242], [4.979, 10.177, 15.866], [2.981, 8.479, 12.143], [5.753, 6.459, 17.843], [6.773, 3.422, 16.125], [1.798, 2.274, 14.367], [6.517, 1.983, 19.76], [9.172, 10.269, 13.971], [7.839, 7.648, 13.926], [3.78, 10.273, 17.946], [2.451, 2.764, 16.543], [1.001, 3.542, 12.829], [3.953, 3.8, 14.019], [3.949, 6.911, 18.574], [3.386, 6.609, 14.535], [0.817, 8.185, 11.708], [3.573, 5.406, 16.483], [2.326, 9.65, 20.582], [0.174, 3.299, 15.531], [9.702, 9.433, 16.012], [9.99, 9.967, 11.126], [4.51, 3.304, 16.257], [1.632, 7.103, 16.056], [5.868, 2.305, 12.55]]}, "run_times": ["melt and quench of 2 cells with the learned potential PET-MAD, 64 runs (168 atoms): 2,114 to 5,692 s each on 4 vCPUs (AMD EPYC, Intel Xeon).", "r²SCAN relaxation, 128 runs (168 atoms): 595 to 18,327 s each on 16 vCPUs (AMD EPYC, Intel Xeon).", "HSE06 single point, 4 runs (168 atoms): 548 to 1,435 s each on 16 vCPUs (AMD EPYC, Intel Xeon)."]}